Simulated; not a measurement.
{"material": "amorphous La₃₉Sc₃₁Al₃₀ oxide", "family": "amorphous high-κ oxides", "design": {"base": "La", "second": "Al", "second_percent": 30, "third": "Sc", "third_percent": 31, "fourth": null, "fourth_percent": 0, "nitrogen": 0}, "nominal_atomic_percent": {"Al": 12.0, "La": 15.6, "O": 60.0, "Sc": 12.4}, "method": "One cell of this glass, which learned potentials quenched from the melt and DFT then relaxed. One cell's values scatter about the glass's. Springs kept the hot anions from pairing. So fast a quench leaves more disorder than a real glass has, and the composition may really crystallise or unmix. VASP then calculated the cells in r²SCAN+rVV10 at one k-point, without spin. A cell counts as relaxed if no force is over 0.15 eV/Å. A learned potential proposes how the ions follow a strain or a field, and directions in which it slides are pinned. That can leave one cell's modulus a fifth too high. The moduli are Voigt's averages, an upper bound. Neighbours are counted within 1.32 times the cation's usual distance to its three nearest anions, and their means are over the cations. The mean bond length averages each kind of bond's median. The formation energy is from the elements' crystals and molecules, whose runs had their own cutoff and k-meshes, with no correction. The electrons' responses are plain r²SCAN's. The spectrum is of independent electrons on a finer mesh, with the empty bands raised by HSE06's shift. Tauc's line is fitted where α is 30,000 to 200,000 per cm, and no gap is given where it ends well below the cells' lowest transitions. The index is at 633 nm, from ε∞ in a finite field, with that spectrum's dispersion.", "check_against_measurements": {"summary": "Against measurements on dense films and bulk glasses of oxides and oxynitrides, this method's mean error, and its root-mean-square error in a change, were: density 1% low and 5% (45 cases); Young's modulus 18% low and 21% (29 cases); index 1% high and 3% (34 cases); dielectric constant κ 3% low and 37% (76 cases); Tauc gap 13% low and 23% (31 cases, and 1 with no value). Over amorphous materials of all sorts, they were 1% high and 2% for 50 bond lengths, and 1% high and 13% for 53 coordination numbers. No formation energy or thermal conductivity was compared.", "properties": {"density": {"bar": "met", "least_change_taken_as_resolved": "12%"}, "Young's modulus": {"bar": "missed, with an error in a change of 21% (23% among films), against a bar of 11% and 64% for predicting no change", "least_change_taken_as_resolved": "26%"}, "refractive index": {"bar": "missed, with an error in a change of 4.1% among films, against a bar of 3.5% and 19% for predicting no change", "least_change_taken_as_resolved": "7%"}, "dielectric constant κ": {"bar": "missed, with an error in a change of 37% (45% among films), against a bar of 15% and 90% for predicting no change", "least_change_taken_as_resolved": "57%"}, "Tauc gap": {"bar": "missed, with an error in a change of 23%, against a bar of 9% and 39% for predicting no change", "least_change_taken_as_resolved": "26%"}, "mean bond length": {"bar": "missed, with an error in a change of 2.7% among films, against a bar of 2% and 22% for predicting no change", "least_change_taken_as_resolved": "4%"}, "mean coordination number": {"bar": "missed, with an error in a change of 13% (15% among films), against a bar of 10% and 69% for predicting no change", "least_change_taken_as_resolved": "17%"}}}, "known_limit": "In the comparison with measurements, five of nine films with much La or Zr had a calculated κ of 1.6 to 1.8 times the measured one, though two of LaLuO₃ had a third too little. So a rise in κ that comes from adding either may not be real.", "atoms_in_the_cell": {"Al": 12, "La": 16, "O": 60, "Sc": 12}, "density_g_per_cm3": 4.492, "youngs_modulus_gpa": 91.435, "mean_coordination": 5.625, "mean_bond_length_angstrom": 2.214, "formation_energy_ev_per_atom": -3.56, "static_dielectric_constant": 16.611, "refractive_index": 1.909, "tauc_gap_ev": 5.274, "bulk_modulus_gpa": 87.798, "shear_modulus_gpa": 34.466, "electronic_dielectric_constant": 3.544, "hse06_gap_between_levels_at_gamma_ev": 4.843, "failures": [], "structure_from_the_learned_potential": {"cubic_cell_side_angstrom": 11.465, "positions_angstrom": {"Al": [[2.168, 6.498, 2.167], [7.562, 7.751, 2.326], [4.842, 2.382, 4.582], [4.373, 8.195, 1.032], [10.27, 8.123, 0.89], [6.045, 10.227, 10.8], [11.376, 8.999, 6.625], [2.08, 7.316, 6.159], [9.507, 5.808, 8.287], [0.136, 7.788, 3.956], [7.044, 6.466, 7.885], [3.592, 6.322, 10.011]], "La": [[1.936, 0.917, 6.845], [2.494, 2.197, 10.272], [1.348, 10.115, 1.258], [8.707, 11.176, 1.271], [4.44, 4.456, 1.054], [11.277, 0.859, 4.284], [5.658, 0.391, 7.044], [3.212, 9.984, 4.497], [4.132, 4.562, 7.498], [7.651, 3.352, 7.103], [3.269, 9.656, 9.224], [0.317, 3.841, 7.573], [11.267, 11.214, 9.844], [2.081, 4.32, 4.313], [5.33, 6.343, 4.3], [8.215, 8.385, 5.462]], "O": [[6.474, 2.129, 5.247], [11.337, 10.773, 6.32], [4.652, 2.554, 2.83], [1.859, 6.363, 9.923], [4.17, 7.32, 8.624], [7.737, 1.174, 7.734], [3.696, 7.58, 5.551], [0.95, 2.634, 5.342], [9.519, 4.021, 8.377], [4.26, 6.736, 0.103], [1.388, 8.516, 4.976], [9.02, 10.796, 8.857], [6.571, 4.743, 0.152], [5.846, 6.385, 6.506], [1.45, 10.996, 3.414], [1.396, 8.304, 7.479], [8.221, 10.858, 5.596], [6.419, 4.958, 8.577], [3.577, 5.672, 2.92], [11.167, 8.386, 2.391], [1.261, 0.603, 0.099], [9.405, 1.891, 5.673], [11.197, 5.98, 8.444], [10.408, 9.814, 0.351], [1.915, 5.554, 6.284], [6.764, 0.427, 2.893], [4.615, 2.31, 0.02], [10.988, 7.133, 11.111], [4.31, 4.0, 5.178], [9.488, 1.067, 10.881], [0.456, 3.467, 10.06], [10.351, 8.67, 8.124], [8.374, 6.66, 9.398], [6.588, 0.229, 0.186], [4.532, 9.518, 11.336], [3.93, 10.062, 6.955], [8.488, 6.055, 6.881], [7.02, 8.319, 7.751], [3.984, 4.564, 9.973], [5.358, 2.583, 8.109], [2.404, 2.907, 7.925], [4.393, 10.744, 2.487], [2.287, 0.271, 8.94], [8.03, 9.355, 2.852], [9.812, 4.557, 11.332], [10.48, 8.065, 5.314], [3.904, 1.055, 5.36], [9.511, 0.939, 3.008], [8.692, 7.237, 1.111], [2.796, 8.159, 1.91], [7.732, 2.713, 9.862], [7.526, 9.319, 10.813], [11.02, 1.451, 8.14], [7.529, 6.804, 3.786], [5.779, 9.124, 4.976], [1.758, 5.171, 1.06], [5.8, 10.939, 9.205], [0.986, 6.299, 3.503], [1.294, 9.33, 10.263], [5.789, 8.085, 2.111]], "Sc": [[7.723, 0.705, 9.721], [6.136, 9.999, 3.222], [9.51, 0.377, 7.073], [8.463, 8.894, 9.121], [5.02, 8.267, 6.923], [8.254, 5.721, 11.255], [0.435, 7.701, 9.301], [5.939, 3.505, 9.97], [8.02, 1.021, 4.441], [5.21, 0.995, 1.628], [9.816, 2.959, 10.159], [0.428, 5.276, 11.026]]}}, "structure_relaxed_by_dft": {"cubic_cell_side_angstrom": 11.436, "positions_angstrom": {"Al": [[2.163, 6.505, 2.189], [7.539, 7.718, 2.325], [4.9, 2.4, 4.549], [4.359, 8.207, 1.063], [10.219, 8.062, 0.869], [6.008, 10.203, 10.755], [11.381, 9.009, 6.624], [2.069, 7.282, 6.163], [9.495, 5.843, 8.216], [0.118, 7.797, 3.956], [7.016, 6.479, 7.897], [3.549, 6.307, 10.013]], "La": [[2.193, 0.915, 6.776], [2.459, 2.171, 10.238], [1.321, 10.076, 1.229], [8.677, 11.139, 1.239], [4.426, 4.433, 1.053], [11.292, 0.83, 4.311], [5.832, 0.196, 6.873], [3.231, 9.885, 4.429], [4.118, 4.559, 7.498], [7.588, 3.378, 7.104], [3.238, 9.64, 9.197], [0.302, 3.801, 7.537], [11.204, 11.132, 9.776], [2.087, 4.31, 4.289], [5.327, 6.275, 4.298], [8.171, 8.343, 5.482]], "O": [[6.539, 2.204, 5.181], [11.331, 10.804, 6.401], [4.663, 2.568, 2.806], [1.819, 6.301, 9.915], [4.119, 7.295, 8.609], [7.714, 1.206, 7.714], [3.676, 7.556, 5.514], [1.023, 2.583, 5.354], [9.471, 4.075, 8.328], [4.191, 6.746, 0.136], [1.344, 8.514, 5.026], [8.929, 10.755, 8.805], [6.545, 4.728, 0.168], [5.82, 6.383, 6.511], [1.479, 10.949, 3.412], [1.424, 8.287, 7.49], [8.066, 10.901, 5.605], [6.39, 4.981, 8.589], [3.579, 5.682, 2.916], [11.145, 8.338, 2.355], [1.229, 0.587, 0.081], [9.445, 1.889, 5.651], [11.189, 5.995, 8.28], [10.337, 9.742, 0.296], [1.933, 5.518, 6.276], [6.775, 0.452, 2.862], [4.589, 2.292, 0.003], [10.908, 7.071, 11.049], [4.315, 3.988, 5.158], [9.425, 1.023, 10.851], [0.493, 3.478, 10.007], [10.346, 8.683, 8.129], [8.367, 6.66, 9.361], [6.55, 0.24, 0.155], [4.495, 9.513, 11.31], [3.88, 10.063, 6.925], [8.443, 6.119, 6.842], [6.969, 8.329, 7.759], [3.967, 4.559, 9.972], [5.349, 2.591, 8.075], [2.42, 2.875, 7.898], [4.425, 10.689, 2.466], [2.182, 0.24, 8.89], [8.033, 9.313, 2.867], [9.801, 4.49, 11.265], [10.425, 8.124, 5.303], [4.057, 0.998, 5.286], [9.546, 0.881, 2.994], [8.655, 7.179, 1.108], [2.794, 8.177, 1.975], [7.711, 2.722, 9.819], [7.483, 9.289, 10.826], [10.734, 1.577, 8.322], [7.51, 6.77, 3.791], [5.762, 9.173, 5.025], [1.73, 5.16, 1.115], [5.79, 10.882, 9.14], [0.999, 6.313, 3.546], [1.301, 9.266, 10.273], [5.773, 8.076, 2.137]], "Sc": [[7.669, 0.71, 9.691], [6.171, 10.001, 3.246], [9.478, 0.427, 7.081], [8.438, 8.86, 9.146], [4.975, 8.232, 6.916], [8.251, 5.655, 11.205], [0.438, 7.645, 9.276], [5.899, 3.472, 9.941], [8.054, 1.08, 4.384], [5.198, 0.984, 1.613], [9.822, 2.875, 10.038], [0.404, 5.225, 11.044]]}}, "run_times": ["melt and quench on the learned potential PET-MAD-S 1.6 (with VASP's single points, to correct its pressure), 6 runs (100 atoms): 5,728 to 9,083 s each on 4 vCPUs (AMD EPYC).", "r²SCAN+rVV10 relaxation in VASP, 6 runs (100 atoms): 486 to 2,522 s each on 16 vCPUs (AMD EPYC).", "r²SCAN response to a field in VASP, 4 runs (100 atoms): 1,860 to 6,368 s each on 16 vCPUs (AMD EPYC, Intel Xeon).", "r²SCAN response to a field in VASP (again, by damped steps, as the Born charges had missed their sum rule) (100 atoms): 4,557 s on 16 vCPUs (AMD EPYC).", "r²SCAN+rVV10 force constants in VASP, 4 runs (100 atoms): 1,145 to 2,547 s each on 16 vCPUs (AMD EPYC).", "r²SCAN+rVV10 elastic constants in VASP, 5 runs (100 atoms): 1,548 to 2,441 s each on 16 vCPUs (AMD EPYC).", "HSE06 levels in VASP, 4 runs (100 atoms): 346 to 536 s each on 16 vCPUs (AMD EPYC).", "r²SCAN optical spectrum in VASP, 4 runs (100 atoms): 1,318 to 1,855 s each on 16 vCPUs (AMD EPYC, Intel Xeon).", "r²SCAN+rVV10 elastic constants in VASP, with no result: 1,377 s on 16 vCPUs (Intel Xeon)."]}